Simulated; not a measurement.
{"formula": "Ga2Se5", "space_group": "C2/m", "property": "surface energy and band edges", "of": {"face": "(1 0 -1)", "termination": "half a plane of Se, with Se at 0.69 Å and Se at 1.80 Å beneath it as cut"}, "method": {"name": "r²SCAN+rVV10 on a slab, with HSE06 for the band edges that are marked so", "program": "dft", "known_error": "In our tests on ten faces, ionisation energies were on average 0.4 eV off in HSE06 and 0.8 in r²SCAN, and up to 1.1 and 1.7 too low (MgO), and seven faces' affinities 0.3 and 0.4 eV off on average, and up to 0.9 and 1.2; the surface energy is untested."}, "notes": ["Layers, chains or molecules can stay where the learned potential left them, with forces under the limit, so the outer atoms' moves are unsure.", "The cut leaves half of one plane on each side, and a face that ends in a whole plane can have very different values.", "The cut breaks 5.2 Se–Se (2.67 Å) bonds per nm², for the two new faces together.", "The slab is bare and stoichiometric. A learned potential (PET-OMat) chose its cut and starting positions, from which r²SCAN+rVV10 relaxed it, with its middle held. A reconstruction may have been missed.", "The remaining notes are on the crystal's structure and ground state.", "The gap in r²SCAN+rVV10 is typically 20 to 30% too narrow, by our tests."], "caution": "Some of these results are doubtful; see the notes after them.", "values": {"surface_energy_J_per_m2": null, "ionisation_energy_eV": 5.46, "electron_affinity_eV": 4.07, "ionisation_energy_hse06_eV": 5.73, "electron_affinity_hse06_eV": 3.88, "gap_at_face_eV": 1.4, "tensile_surface_stress_averaged_over_directions_N_per_m": 0.0, "outer_atoms_move_out_from_slab_middle_A": {"Se": -0.43}}, "structure": {"cell": {"a": 12.459, "b": 3.781, "c": 9.109, "beta": 125.78}, "sites": [["Ga", "4i", 0.3789, 0, 0.6026], ["Se", "2a", 0, 0, 0], ["Se", "4i", 0.1797, 0, 0.6031], ["Se", "4i", 0.4145, 0, 0.115]], "relaxed_in": "r²SCAN+rVV10", "starting_structure": "a calculated one from the Open Quantum Materials Database", "slab": {"atoms": 84, "thickness_A": 26.9, "surface_cell": {"a": 7.56, "b": 10.27, "gamma": 90.0}}}, "ground_state": {"method": "r²SCAN+rVV10", "program": "dft", "energy_above_hull_meV_per_atom": 33, "magnetic_order": "none"}, "notes_on_the_results": {"notes": ["Relaxed in a learned potential, the crystal would itself distort in this face's cell. That may have lowered the surface energy by up to 0.04 J/m², so it isn't given as a value. The slab's free planes may have distorted too, so its other values are less sure.", "The remaining notes are on the crystal's structure and ground state.", "An estimate puts this formula's other structure higher. It rests on a stored DFT result in the DFT code's r²SCAN+D4, shifted by a fit to the scale of the DFT code's r²SCAN+rVV10. Only the shift depends on a structure that a learned potential relaxed."]}, "run_times": {"this_property": ["The learned potential PET-OMat, first guess at the structure, which DFT may not use (7 atoms): 8 s on 4 vCPUs (AMD EPYC).", "The learned potential PET-OMat, screening and relaxations of candidate slabs, 3 runs (at most 128 atoms): from 67 s (1 face) to 4.5 min (14 faces) on 16 vCPUs (AMD EPYC), summing to 6.8 min.", "r²SCAN+rVV10 relaxation in a fixed cell, 6 runs (cell with vacuum): from 18 s (21 atoms, 15 k-points, 4 steps) to 85 s (84 atoms, 6 k-points, 5 steps) on 16 vCPUs (AMD EPYC), summing to 4.5 min.", "r²SCAN+rVV10 single point, 5 runs: from 10 s (7 atoms, 72 k-points) to 39 s (21 atoms, 18 k-points, cell with vacuum) on 4 vCPUs (AMD EPYC), summing to 2.1 min.", "r²SCAN+rVV10 single point, 7 runs: from 7 s (14 atoms, 48 k-points) to 58 s (84 atoms, 6 k-points, cell with vacuum) on 16 vCPUs (AMD EPYC), summing to 3.3 min.", "r²SCAN+rVV10 single point with band energies, 3 runs (cell with vacuum): from 31 s (28 atoms, 18 k-points, bands at 32 k-points) to 2.4 min (84 atoms, 6 k-points, bands at 14 k-points) on 16 vCPUs (AMD EPYC), summing to 3.8 min.", "r²SCAN+rVV10 single point with band energies, 2 runs (7 atoms, bands at 1 k-point): 7 s (54 k-points) and 10 s (108 k-points) on 4 vCPUs (AMD EPYC).", "HSE06 single point with band energies (7 atoms, 108 k-points, bands at 9 k-points): 30 s on 16 vCPUs (Intel Xeon).", "HSE06 single point, 3 runs (cell with vacuum): from 46 s (21 atoms, 8 k-points) to 3.0 min (56 atoms, 4 k-points) on 16 vCPUs (AMD EPYC), summing to 4.7 min.", "Together these used 6.5 vCPU-hours.", "These runs were for 3 cuts of its faces together."]}}